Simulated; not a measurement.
{"material": "amorphous Sc₀.₅Si₀.₅O₁.₅N₀.₁₇ on 4H-SiC", "family": "amorphous insulators on GaN and silicon carbide", "design": {"channel": "4H-SiC", "host": "Sc", "guest": "Si", "share": 0.5, "nitrogen": 0.1}, "what": "one periodic stack of amorphous Sc₀.₅Si₀.₅O₁.₅N₀.₁₇ and 4H-SiC(0001), with two interfaces", "formula": "Sc20C120H24N8O70Si140", "method": "Quenched from the melt with the learned potential PET-MAD, and partly relaxed in r²SCAN with the channel's inner planes held. The barriers use this stack's line-up, HSE06 edges for the channel, and dielectric-dependent PBE0 edges for the vibrating glass. The channel is two mirrored halves, whose backs are capped with hydrogen and face each other across a gap.", "check_against_measurements": {"summary": "Barriers for holes were compared with 18 photoemission values from three groups, mostly of simple oxides on GaN. A change of insulator within one group's values was 0.63 eV off, against 1.03 eV for predicting no change, but among the metal oxides alone it was hardly better than predicting no change. Barriers for electrons failed the same check (1.6 eV off, no better than no change), and oxynitrides, the interface's own dipole and the other properties are unchecked.", "properties": {"barrier for holes": {"bar": "missed, with an error in a change of 0.63 eV, where 0.5 was allowed and predicting no change gives 1.03", "least_change_taken_as_resolved": "0.65 eV"}}, "failed": {"barrier for electrons": "an error in a change of 1.63 eV, against a bar of 0.50 and 1.60 for predicting no change"}}, "known_limit": "Against 12 measured cases on GaN and SiC, ten of this method's conduction edges were within about 0.8 eV, as often high as low. MgO's was about 3 eV too low, and that of an oxide of Al and Ti 1.5 eV too high. So a change in the barrier for electrons between insulators was no better than predicting none.", "caveats": ["By our own rule, a cell is partly crystallised if its cations' strongest Bragg peak is over half a perfect crystal's. Glassy ones have 0.15 to 0.4 of it, and some lie between.", "The hybrid's gaps of these glasses can miss those of real films by about 2 eV either way. Silica's is 9.9 eV against a measured 8.9 (Afanas'ev and Stesmans, 2000), and MgO's barriers on GaN are 2.3 eV for holes and 0.1 for electrons, against a measured 1.2 and 2.8 (Supardan and colleagues, 2019)."], "against_photoemission": "This very pair wasn't compared. In the check's SiO₂ on 4H-SiC, the insulator's conduction edge over the channel's valence edge is 0.13 eV above one group's measured value, and the barrier for holes is 0.88 eV above one group's measured value. Nitrogen moves the valence edge, and this design may miss by another amount.", "quench_ps": 13.8, "partly_crystallised": false, "strongest_bragg_peak_of_the_cations": 0.246, "barriers_ev": {"electrons": 1.558, "holes": 1.886}, "r2scan_gap_at_one_k_point_ev": 0.909, "largest_force_left_ev_angstrom": 0.11, "structure_from_learned_potential": {"lattice_angstrom": [[9.228, 5.328, 0.0], [-9.228, 5.328, 0.0], [0.0, 0.0, 45.45]], "sites_fractional": [["Si", 0.0042, 0.508, 0.6041], ["Si", 0.1669, 0.8397, 0.6018], ["Si", 0.0016, 0.0013, 0.5994], ["Si", 0.168, 0.3347, 0.6006], ["Si", 0.3364, 0.6683, 0.5952], ["Si", 0.3366, 0.1738, 0.6038], ["Si", 0.5023, 0.5087, 0.607], ["Si", 0.6728, 0.8368, 0.6029], ["Si", 0.4972, 0.0012, 0.6033], ["Si", 0.6684, 0.3331, 0.6076], ["Si", 0.8296, 0.6647, 0.6044], ["Si", 0.8379, 0.1673, 0.6026], ["C", 0.1695, 0.6712, 0.589], ["C", 0.3341, 0.004, 0.5891], ["C", 0.1696, 0.1698, 0.5875], ["C", 0.3344, 0.5004, 0.5889], ["C", 0.5027, 0.8362, 0.5895], ["C", 0.5054, 0.3405, 0.5913], ["C", 0.6674, 0.6685, 0.5893], ["C", 0.8349, 0.0031, 0.5875], ["C", 0.6681, 0.1665, 0.591], ["C", 0.8349, 0.5002, 0.5908], ["C", 0.9976, 0.8314, 0.5889], ["C", 0.0012, 0.3389, 0.5896], ["Si", 0.1663, 0.667, 0.5467], ["Si", 0.3336, 0.0015, 0.5476], ["Si", 0.1676, 0.1673, 0.5468], ["Si", 0.3341, 0.4992, 0.5468], ["Si", 0.501, 0.8344, 0.5469], ["Si", 0.5021, 0.3356, 0.5491], ["Si", 0.6671, 0.6662, 0.5481], ["Si", 0.8333, 0.0004, 0.5468], ["Si", 0.6668, 0.1672, 0.5484], ["Si", 0.8325, 0.4993, 0.5486], ["Si", 0.9988, 0.8325, 0.5473], ["Si", 0.9992, 0.3341, 0.5475], ["C", 0.1667, 0.5, 0.5338], ["C", 0.3333, 0.8333, 0.5338], ["C", 0.1667, 1.0, 0.5338], ["C", 0.3333, 0.3333, 0.5338], ["C", 0.5, 0.6667, 0.5338], ["C", 0.5, 0.1667, 0.5338], ["C", 0.6667, 0.5, 0.5338], ["C", 0.8333, 0.8333, 0.5338], ["C", 0.6667, 1.0, 0.5338], ["C", 0.8333, 0.3333, 0.5338], ["C", 0.0, 0.6667, 0.5338], ["C", 0.0, 0.1667, 0.5338], ["Si", 0.1667, 0.5, 0.4922], ["Si", 0.3333, 0.8333, 0.4922], ["Si", 0.1667, 1.0, 0.4922], ["Si", 0.3333, 0.3333, 0.4922], ["Si", 0.5, 0.6667, 0.4922], ["Si", 0.5, 0.1667, 0.4922], ["Si", 0.6667, 0.5, 0.4922], ["Si", 0.8333, 0.8333, 0.4922], ["Si", 0.6667, 1.0, 0.4922], ["Si", 0.8333, 0.3333, 0.4922], ["Si", 0.0, 0.6667, 0.4922], ["Si", 0.0, 0.1667, 0.4922], ["C", 0.1667, 0.6667, 0.4783], ["C", 0.3333, 0.0, 0.4783], ["C", 0.1667, 0.1667, 0.4783], ["C", 0.3333, 0.5, 0.4783], ["C", 0.5, 0.8333, 0.4783], ["C", 0.5, 0.3333, 0.4783], ["C", 0.6667, 0.6667, 0.4783], ["C", 0.8333, 0.0, 0.4783], ["C", 0.6667, 0.1667, 0.4783], ["C", 0.8333, 0.5, 0.4783], ["C", 0.0, 0.8333, 0.4783], ["C", 0.0, 0.3333, 0.4783], ["Si", 0.1667, 0.6667, 0.4367], ["Si", 0.3333, 0.0, 0.4367], ["Si", 0.1667, 0.1667, 0.4367], ["Si", 0.3333, 0.5, 0.4367], ["Si", 0.5, 0.8333, 0.4367], ["Si", 0.5, 0.3333, 0.4367], ["Si", 0.6667, 0.6667, 0.4367], ["Si", 0.8333, 0.0, 0.4367], ["Si", 0.6667, 0.1667, 0.4367], ["Si", 0.8333, 0.5, 0.4367], ["Si", 0.0, 0.8333, 0.4367], ["Si", 0.0, 0.3333, 0.4367], ["C", 1.0, 0.5, 0.423], ["C", 0.1667, 0.8333, 0.423], ["C", 0.0, 0.0, 0.423], ["C", 0.1667, 0.3333, 0.423], ["C", 0.3333, 0.6667, 0.423], ["C", 0.3333, 0.1667, 0.423], ["C", 0.5, 0.5, 0.423], ["C", 0.6667, 0.8333, 0.423], ["C", 0.5, 1.0, 0.423], ["C", 0.6667, 0.3333, 0.423], ["C", 0.8333, 0.6667, 0.423], ["C", 0.8333, 0.1667, 0.423], ["Si", 1.0, 0.5, 0.3814], ["Si", 0.1667, 0.8333, 0.3814], ["Si", 0.0, 0.0, 0.3814], ["Si", 0.1667, 0.3333, 0.3814], ["Si", 0.3333, 0.6667, 0.3814], ["Si", 0.3333, 0.1667, 0.3814], ["Si", 0.5, 0.5, 0.3814], ["Si", 0.6667, 0.8333, 0.3814], ["Si", 0.5, 1.0, 0.3814], ["Si", 0.6667, 0.3333, 0.3814], ["Si", 0.8333, 0.6667, 0.3814], ["Si", 0.8333, 0.1667, 0.3814], ["C", 0.1667, 0.6667, 0.3675], ["C", 0.3333, 0.0, 0.3675], ["C", 0.1667, 0.1667, 0.3675], ["C", 0.3333, 0.5, 0.3675], ["C", 0.5, 0.8333, 0.3675], ["C", 0.5, 0.3333, 0.3675], ["C", 0.6667, 0.6667, 0.3675], ["C", 0.8333, 0.0, 0.3675], ["C", 0.6667, 0.1667, 0.3675], ["C", 0.8333, 0.5, 0.3675], ["C", 0.0, 0.8333, 0.3675], ["C", 0.0, 0.3333, 0.3675], ["H", 0.1667, 0.6667, 0.3439], ["H", 0.3333, 0.0, 0.3439], ["H", 0.1667, 0.1667, 0.3439], ["H", 0.3333, 0.5, 0.3439], ["H", 0.5, 0.8333, 0.3439], ["H", 0.5, 0.3333, 0.3439], ["H", 0.6667, 0.6667, 0.3439], ["H", 0.8333, 0.0, 0.3439], ["H", 0.6667, 0.1667, 0.3439], ["H", 0.8333, 0.5, 0.3439], ["H", 0.0, 0.8333, 0.3439], ["H", 0.0, 0.3333, 0.3439], ["Si", 0.0005, 0.5027, 0.0006], ["Si", 0.1702, 0.8381, 0.9987], ["Si", 0.0067, 0.0092, 0.9981], ["Si", 0.1672, 0.3372, 0.001], ["Si", 0.333, 0.6703, 0.9998], ["Si", 0.3285, 0.1708, 0.9985], ["Si", 0.496, 0.5005, 0.9995], ["Si", 0.6696, 0.8349, 0.9996], ["Si", 0.5025, 0.0019, 0.0004], ["Si", 0.663, 0.3365, 0.0011], ["Si", 0.8385, 0.6685, 0.9986], ["Si", 0.8287, 0.17, 0.9979], ["C", 0.1658, 0.6699, 0.0136], ["C", 0.335, 0.0044, 0.0124], ["C", 0.1672, 0.1709, 0.0147], ["C", 0.3334, 0.5042, 0.0142], ["C", 0.5018, 0.8356, 0.0141], ["C", 0.4962, 0.3344, 0.0137], ["C", 0.669, 0.666, 0.0124], ["C", 0.8359, 0.0051, 0.0122], ["C", 0.6654, 0.17, 0.0139], ["C", 0.8334, 0.5017, 0.0138], ["C", 0.0021, 0.8376, 0.0123], ["C", 0.9973, 0.3348, 0.0133], ["Si", 0.1665, 0.6674, 0.0552], ["Si", 0.3334, 0.0008, 0.0548], ["Si", 0.1667, 0.1671, 0.0555], ["Si", 0.3336, 0.5008, 0.0554], ["Si", 0.5004, 0.8337, 0.0553], ["Si", 0.4986, 0.3332, 0.0553], ["Si", 0.6673, 0.6664, 0.0547], ["Si", 0.8342, 0.0014, 0.0544], ["Si", 0.6666, 0.167, 0.0554], ["Si", 0.8334, 0.5005, 0.0555], ["Si", 0.0003, 0.8342, 0.0546], ["Si", 0.9991, 0.3331, 0.0551], ["C", 0.1667, 0.5, 0.0691], ["C", 0.3333, 0.8333, 0.0691], ["C", 0.1667, 1.0, 0.0691], ["C", 0.3333, 0.3333, 0.0691], ["C", 0.5, 0.6667, 0.0691], ["C", 0.5, 0.1667, 0.0691], ["C", 0.6667, 0.5, 0.0691], ["C", 0.8333, 0.8333, 0.0691], ["C", 0.6667, 1.0, 0.0691], ["C", 0.8333, 0.3333, 0.0691], ["C", 0.0, 0.6667, 0.0691], ["C", 0.0, 0.1667, 0.0691], ["Si", 0.1667, 0.5, 0.1108], ["Si", 0.3333, 0.8333, 0.1108], ["Si", 0.1667, 1.0, 0.1108], ["Si", 0.3333, 0.3333, 0.1108], ["Si", 0.5, 0.6667, 0.1108], ["Si", 0.5, 0.1667, 0.1108], ["Si", 0.6667, 0.5, 0.1108], ["Si", 0.8333, 0.8333, 0.1108], ["Si", 0.6667, 1.0, 0.1108], ["Si", 0.8333, 0.3333, 0.1108], ["Si", 0.0, 0.6667, 0.1108], ["Si", 0.0, 0.1667, 0.1108], ["C", 0.1667, 0.6667, 0.1247], ["C", 0.3333, 0.0, 0.1247], ["C", 0.1667, 0.1667, 0.1247], ["C", 0.3333, 0.5, 0.1247], ["C", 0.5, 0.8333, 0.1247], ["C", 0.5, 0.3333, 0.1247], ["C", 0.6667, 0.6667, 0.1247], ["C", 0.8333, 0.0, 0.1247], ["C", 0.6667, 0.1667, 0.1247], ["C", 0.8333, 0.5, 0.1247], ["C", 0.0, 0.8333, 0.1247], ["C", 0.0, 0.3333, 0.1247], ["Si", 0.1667, 0.6667, 0.1662], ["Si", 0.3333, 0.0, 0.1662], ["Si", 0.1667, 0.1667, 0.1662], ["Si", 0.3333, 0.5, 0.1662], ["Si", 0.5, 0.8333, 0.1662], ["Si", 0.5, 0.3333, 0.1662], ["Si", 0.6667, 0.6667, 0.1662], ["Si", 0.8333, 0.0, 0.1662], ["Si", 0.6667, 0.1667, 0.1662], ["Si", 0.8333, 0.5, 0.1662], ["Si", 0.0, 0.8333, 0.1662], ["Si", 0.0, 0.3333, 0.1662], ["C", 1.0, 0.5, 0.1799], ["C", 0.1667, 0.8333, 0.1799], ["C", 0.0, 0.0, 0.1799], ["C", 0.1667, 0.3333, 0.1799], ["C", 0.3333, 0.6667, 0.1799], ["C", 0.3333, 0.1667, 0.1799], ["C", 0.5, 0.5, 0.1799], ["C", 0.6667, 0.8333, 0.1799], ["C", 0.5, 1.0, 0.1799], ["C", 0.6667, 0.3333, 0.1799], ["C", 0.8333, 0.6667, 0.1799], ["C", 0.8333, 0.1667, 0.1799], ["Si", 1.0, 0.5, 0.2216], ["Si", 0.1667, 0.8333, 0.2216], ["Si", 0.0, 0.0, 0.2216], ["Si", 0.1667, 0.3333, 0.2216], ["Si", 0.3333, 0.6667, 0.2216], ["Si", 0.3333, 0.1667, 0.2216], ["Si", 0.5, 0.5, 0.2216], ["Si", 0.6667, 0.8333, 0.2216], ["Si", 0.5, 1.0, 0.2216], ["Si", 0.6667, 0.3333, 0.2216], ["Si", 0.8333, 0.6667, 0.2216], ["Si", 0.8333, 0.1667, 0.2216], ["C", 0.1667, 0.6667, 0.2355], ["C", 0.3333, 0.0, 0.2355], ["C", 0.1667, 0.1667, 0.2355], ["C", 0.3333, 0.5, 0.2355], ["C", 0.5, 0.8333, 0.2355], ["C", 0.5, 0.3333, 0.2355], ["C", 0.6667, 0.6667, 0.2355], ["C", 0.8333, 0.0, 0.2355], ["C", 0.6667, 0.1667, 0.2355], ["C", 0.8333, 0.5, 0.2355], ["C", 0.0, 0.8333, 0.2355], ["C", 0.0, 0.3333, 0.2355], ["H", 0.1667, 0.6667, 0.259], ["H", 0.3333, 0.0, 0.259], ["H", 0.1667, 0.1667, 0.259], ["H", 0.3333, 0.5, 0.259], ["H", 0.5, 0.8333, 0.259], ["H", 0.5, 0.3333, 0.259], ["H", 0.6667, 0.6667, 0.259], ["H", 0.8333, 0.0, 0.259], ["H", 0.6667, 0.1667, 0.259], ["H", 0.8333, 0.5, 0.259], ["H", 0.0, 0.8333, 0.259], ["H", 0.0, 0.3333, 0.259], ["Sc", 0.1478, 0.2927, 0.8824], ["Si", 0.983, 0.0608, 0.7089], ["O", 0.6675, 0.8271, 0.9643], ["Si", 0.1279, 0.701, 0.6604], ["O", 0.4061, 0.5351, 0.7581], ["O", 0.6116, 0.1959, 0.9187], ["O", 0.6189, 0.827, 0.7925], ["O", 0.6366, 0.9795, 0.9159], ["Si", 0.0244, 0.1651, 0.6492], ["Si", 0.0523, 0.5726, 0.7624], ["O", 0.3418, 0.0002, 0.6856], ["O", 0.1676, 0.4594, 0.7005], ["O", 0.9612, 0.6477, 0.7535], ["N", 0.556, 0.5891, 0.8414], ["O", 0.4344, 0.0488, 0.8471], ["O", 0.5982, 0.2188, 0.7016], ["Sc", 0.8321, 0.4147, 0.8193], ["O", 0.4902, 0.9943, 0.6391], ["O", 0.83, 0.2235, 0.8079], ["O", 0.4394, 0.6024, 0.9172], ["Sc", 0.1396, 0.1502, 0.8149], ["O", 0.3644, 0.32, 0.7919], ["O", 0.9951, 0.1761, 0.8467], ["Si", 0.6518, 0.3575, 0.9303], ["Si", 0.9466, 0.5986, 0.9418], ["O", 0.1356, 0.6222, 0.8534], ["O", 0.2971, 0.3076, 0.9181], ["O", 0.5702, 0.4334, 0.9159], ["O", 0.8451, 0.318, 0.858], ["N", 0.0599, 0.6949, 0.9138], ["Si", 0.3734, 0.4831, 0.8426], ["O", 0.0452, 0.9686, 0.7237], ["Si", 0.8419, 0.1748, 0.8425], ["O", 0.3339, 0.1766, 0.6387], ["Si", 0.2981, 0.4304, 0.7835], ["Sc", 0.4353, 0.2172, 0.6768], ["O", 0.7492, 0.7685, 0.7498], ["N", 0.306, 0.5485, 0.8126], ["O", 0.2072, 0.012, 0.8143], ["O", 0.1558, 0.3209, 0.6368], ["O", 0.13, 0.2975, 0.7827], ["Sc", 0.9224, 0.7537, 0.724], ["O", 0.281, 0.3029, 0.8442], ["O", 0.1865, 0.0079, 0.9185], ["O", 0.7313, 0.0993, 0.7444], ["O", 0.8197, 0.9505, 0.6975], ["Si", 0.4156, 0.9168, 0.6715], ["O", 0.5184, 0.002, 0.9637], ["Sc", 0.7095, 0.1753, 0.6723], ["O", 0.5512, 0.3287, 0.7518], ["Si", 0.3495, 0.9933, 0.8162], ["O", 0.8615, 0.6579, 0.9623], ["O", 0.0227, 0.6801, 0.6873], ["O", 0.8173, 0.6523, 0.6404], ["O", 0.0354, 0.0285, 0.9629], ["Si", 0.5095, 0.302, 0.7867], ["O", 0.3337, 0.6802, 0.9645], ["O", 0.7904, 0.7267, 0.8081], ["Sc", 0.5066, 0.788, 0.9397], ["Si", 0.6958, 0.5739, 0.8277], ["Si", 0.4394, 0.4583, 0.9292], ["O", 0.9992, 0.5068, 0.9634], ["O", 0.9071, 0.9989, 0.7869], ["Si", 0.2056, 0.6445, 0.8205], ["O", 0.3111, 0.1753, 0.9629], ["O", 0.2163, 0.6447, 0.754], ["O", 0.9957, 0.2023, 0.7274], ["N", 0.8124, 0.181, 0.96], ["N", 0.3214, 0.818, 0.8084], ["O", 0.0054, 0.0179, 0.635], ["O", 0.0772, 0.1632, 0.6814], ["O", 0.5311, 0.6687, 0.7011], ["O", 0.6846, 0.8503, 0.6378], ["O", 0.2957, 0.5021, 0.8711], ["Sc", 0.8234, 0.5003, 0.6723], ["O", 0.8224, 0.4632, 0.9202], ["Sc", 0.5578, 0.1185, 0.7415], ["O", 0.1636, 0.3385, 0.9654], ["O", 0.4622, 0.1244, 0.7898], ["Sc", 0.4063, 0.7496, 0.7725], ["Sc", 0.351, 0.5021, 0.6798], ["O", 0.0693, 0.4306, 0.9011], ["Si", 0.0137, 0.3608, 0.7149], ["N", 0.4899, 0.5385, 0.6431], ["Sc", 0.6353, 0.8826, 0.7215], ["Sc", 0.5533, 0.5092, 0.7286], ["Si", 0.6569, 0.0958, 0.9412], ["Sc", 0.5096, 0.9938, 0.8813], ["O", 0.0294, 0.5455, 0.6406], ["N", 0.6792, 0.3228, 0.6452], ["O", 0.889, 0.3418, 0.6913], ["Si", 0.1701, 0.1338, 0.9383], ["O", 0.6537, 0.3445, 0.9652], ["O", 0.7, 0.0207, 0.8508], ["O", 0.8234, 0.565, 0.8483], ["O", 0.297, 0.7396, 0.6668], ["O", 0.9732, 0.406, 0.7476], ["Si", 0.1938, 0.8627, 0.9267], ["Sc", 0.2639, 0.6449, 0.8929], ["Sc", 0.009, 0.3103, 0.9392], ["O", 0.4405, 0.7912, 0.8678], ["O", 0.7414, 0.5929, 0.7002], ["Sc", 0.6713, 0.7007, 0.6651], ["O", 0.8718, 0.1679, 0.6397], ["N", 0.6508, 0.4206, 0.8071], ["Si", 0.7719, 0.8303, 0.7839], ["O", 0.178, 0.8396, 0.9626], ["O", 0.4819, 0.4898, 0.9638], ["O", 0.5687, 0.9536, 0.6864], ["O", 0.4729, 0.8988, 0.7426], ["O", 0.0474, 0.1626, 0.9176], ["Sc", 0.9482, 0.5257, 0.8804], ["O", 0.3383, 0.8651, 0.9121], ["Sc", 0.5747, 0.8048, 0.8373], ["O", 0.0455, 0.5538, 0.7998], ["O", 0.4139, 0.3728, 0.6993], ["O", 0.1555, 0.8296, 0.6374], ["Sc", 0.9054, 0.1785, 0.7703]]}, "structure_after_r2scan": {"lattice_angstrom": [[9.228, 5.328, 0.0], [-9.228, 5.328, 0.0], [0.0, 0.0, 45.45]], "sites_fractional": [["Si", 0.0035, 0.5054, 0.604], ["Si", 0.1656, 0.8372, 0.6021], ["Si", 0.0011, 0.9988, 0.5995], ["Si", 0.1674, 0.3322, 0.6011], ["Si", 0.336, 0.6667, 0.5961], ["Si", 0.3351, 0.1706, 0.604], ["Si", 0.5008, 0.5059, 0.6071], ["Si", 0.6725, 0.8348, 0.6034], ["Si", 0.4969, 0.9987, 0.6036], ["Si", 0.6668, 0.3299, 0.6079], ["Si", 0.8291, 0.6624, 0.6047], ["Si", 0.8379, 0.1647, 0.6027], ["C", 0.1691, 0.6695, 0.5891], ["C", 0.3335, 0.0016, 0.5894], ["C", 0.169, 0.1678, 0.5876], ["C", 0.333, 0.4986, 0.5891], ["C", 0.5023, 0.8345, 0.5897], ["C", 0.5039, 0.3377, 0.5914], ["C", 0.6668, 0.6665, 0.5895], ["C", 0.8344, 0.0008, 0.5876], ["C", 0.6678, 0.1641, 0.5913], ["C", 0.834, 0.498, 0.591], ["C", 0.9971, 0.8295, 0.5889], ["C", 0.001, 0.3369, 0.5898], ["Si", 0.1665, 0.6669, 0.5468], ["Si", 0.3335, 0.001, 0.5478], ["Si", 0.1676, 0.167, 0.547], ["Si", 0.3336, 0.499, 0.5469], ["Si", 0.5008, 0.8338, 0.5471], ["Si", 0.502, 0.3351, 0.5492], ["Si", 0.667, 0.6659, 0.5483], ["Si", 0.8331, 0.9998, 0.547], ["Si", 0.6667, 0.1667, 0.5485], ["Si", 0.8322, 0.4987, 0.5487], ["Si", 0.9987, 0.8322, 0.5475], ["Si", 0.9991, 0.3337, 0.5477], ["C", 0.1667, 0.5, 0.5338], ["C", 0.3333, 0.8333, 0.5338], ["C", 0.1667, 1.0, 0.5338], ["C", 0.3333, 0.3333, 0.5338], ["C", 0.5, 0.6667, 0.5338], ["C", 0.5, 0.1667, 0.5338], ["C", 0.6667, 0.5, 0.5338], ["C", 0.8333, 0.8333, 0.5338], ["C", 0.6667, 1.0, 0.5338], ["C", 0.8333, 0.3333, 0.5338], ["C", 0.0, 0.6667, 0.5338], ["C", 0.0, 0.1667, 0.5338], ["Si", 0.1667, 0.5, 0.4922], ["Si", 0.3333, 0.8333, 0.4922], ["Si", 0.1667, 1.0, 0.4922], ["Si", 0.3333, 0.3333, 0.4922], ["Si", 0.5, 0.6667, 0.4922], ["Si", 0.5, 0.1667, 0.4922], ["Si", 0.6667, 0.5, 0.4922], ["Si", 0.8333, 0.8333, 0.4922], ["Si", 0.6667, 1.0, 0.4922], ["Si", 0.8333, 0.3333, 0.4922], ["Si", 0.0, 0.6667, 0.4922], ["Si", 0.0, 0.1667, 0.4922], ["C", 0.1667, 0.6667, 0.4783], ["C", 0.3333, 0.0, 0.4783], ["C", 0.1667, 0.1667, 0.4783], ["C", 0.3333, 0.5, 0.4783], ["C", 0.5, 0.8333, 0.4783], ["C", 0.5, 0.3333, 0.4783], ["C", 0.6667, 0.6667, 0.4783], ["C", 0.8333, 0.0, 0.4783], ["C", 0.6667, 0.1667, 0.4783], ["C", 0.8333, 0.5, 0.4783], ["C", 0.0, 0.8333, 0.4783], ["C", 0.0, 0.3333, 0.4783], ["Si", 0.1667, 0.6667, 0.4367], ["Si", 0.3333, 0.0, 0.4367], ["Si", 0.1667, 0.1667, 0.4367], ["Si", 0.3333, 0.5, 0.4367], ["Si", 0.5, 0.8333, 0.4367], ["Si", 0.5, 0.3333, 0.4367], ["Si", 0.6667, 0.6667, 0.4367], ["Si", 0.8333, 0.0, 0.4367], ["Si", 0.6667, 0.1667, 0.4367], ["Si", 0.8333, 0.5, 0.4367], ["Si", 0.0, 0.8333, 0.4367], ["Si", 0.0, 0.3333, 0.4367], ["C", 1.0, 0.5, 0.423], ["C", 0.1667, 0.8333, 0.423], ["C", 0.0, 0.0, 0.423], ["C", 0.1667, 0.3333, 0.423], ["C", 0.3333, 0.6667, 0.423], ["C", 0.3333, 0.1667, 0.423], ["C", 0.5, 0.5, 0.423], ["C", 0.6667, 0.8333, 0.423], ["C", 0.5, 1.0, 0.423], ["C", 0.6667, 0.3333, 0.423], ["C", 0.8333, 0.6667, 0.423], ["C", 0.8333, 0.1667, 0.423], ["Si", 1.0, 0.5, 0.3814], ["Si", 0.1667, 0.8333, 0.3814], ["Si", 0.0, 0.0, 0.3814], ["Si", 0.1667, 0.3333, 0.3814], ["Si", 0.3333, 0.6667, 0.3814], ["Si", 0.3333, 0.1667, 0.3814], ["Si", 0.5, 0.5, 0.3814], ["Si", 0.6667, 0.8333, 0.3814], ["Si", 0.5, 1.0, 0.3814], ["Si", 0.6667, 0.3333, 0.3814], ["Si", 0.8333, 0.6667, 0.3814], ["Si", 0.8333, 0.1667, 0.3814], ["C", 0.1667, 0.6667, 0.3675], ["C", 0.3333, 0.0, 0.3675], ["C", 0.1667, 0.1667, 0.3675], ["C", 0.3333, 0.5, 0.3675], ["C", 0.5, 0.8333, 0.3675], ["C", 0.5, 0.3333, 0.3675], ["C", 0.6667, 0.6667, 0.3675], ["C", 0.8333, 0.0, 0.3675], ["C", 0.6667, 0.1667, 0.3675], ["C", 0.8333, 0.5, 0.3675], ["C", 0.0, 0.8333, 0.3675], ["C", 0.0, 0.3333, 0.3675], ["H", 0.1667, 0.6667, 0.3439], ["H", 0.3333, 0.0, 0.3439], ["H", 0.1667, 0.1667, 0.3439], ["H", 0.3333, 0.5, 0.3439], ["H", 0.5, 0.8333, 0.3439], ["H", 0.5, 0.3333, 0.3439], ["H", 0.6667, 0.6667, 0.3439], ["H", 0.8333, 0.0, 0.3439], ["H", 0.6667, 0.1667, 0.3439], ["H", 0.8333, 0.5, 0.3439], ["H", 0.0, 0.8333, 0.3439], ["H", 0.0, 0.3333, 0.3439], ["Si", 0.9995, 0.4998, 0.0009], ["Si", 0.1692, 0.8345, 0.9988], ["Si", 0.0053, 0.005, 0.9987], ["Si", 0.1661, 0.3342, 0.0013], ["Si", 0.3319, 0.6673, 0.0003], ["Si", 0.3274, 0.1671, 0.9991], ["Si", 0.4946, 0.4971, 0.9999], ["Si", 0.6677, 0.8313, 0.9999], ["Si", 0.5012, 0.9989, 0.0007], ["Si", 0.6619, 0.3339, 0.0014], ["Si", 0.8372, 0.6652, 0.9989], ["Si", 0.827, 0.1662, 0.9982], ["C", 0.1648, 0.6673, 0.0138], ["C", 0.3339, 0.0012, 0.0125], ["C", 0.1661, 0.1681, 0.0149], ["C", 0.3324, 0.5013, 0.0144], ["C", 0.5009, 0.8333, 0.0144], ["C", 0.4953, 0.3318, 0.0139], ["C", 0.6678, 0.6631, 0.0124], ["C", 0.8346, 0.0016, 0.0123], ["C", 0.6642, 0.1676, 0.014], ["C", 0.8324, 0.4988, 0.0139], ["C", 0.0012, 0.8345, 0.0124], ["C", 0.9963, 0.3321, 0.0133], ["Si", 0.1662, 0.6668, 0.0553], ["Si", 0.3333, 0.0002, 0.0548], ["Si", 0.1666, 0.1668, 0.0555], ["Si", 0.3334, 0.5002, 0.0555], ["Si", 0.5002, 0.8333, 0.0554], ["Si", 0.4983, 0.3326, 0.0553], ["Si", 0.6671, 0.6657, 0.0547], ["Si", 0.834, 0.0007, 0.0545], ["Si", 0.6663, 0.1665, 0.0554], ["Si", 0.8332, 0.4999, 0.0555], ["Si", 0.0001, 0.8335, 0.0546], ["Si", 0.9988, 0.3326, 0.0551], ["C", 0.1667, 0.5, 0.0691], ["C", 0.3333, 0.8333, 0.0691], ["C", 0.1667, 1.0, 0.0691], ["C", 0.3333, 0.3333, 0.0691], ["C", 0.5, 0.6667, 0.0691], ["C", 0.5, 0.1667, 0.0691], ["C", 0.6667, 0.5, 0.0691], ["C", 0.8333, 0.8333, 0.0691], ["C", 0.6667, 1.0, 0.0691], ["C", 0.8333, 0.3333, 0.0691], ["C", 0.0, 0.6667, 0.0691], ["C", 0.0, 0.1667, 0.0691], ["Si", 0.1667, 0.5, 0.1108], ["Si", 0.3333, 0.8333, 0.1108], ["Si", 0.1667, 1.0, 0.1108], ["Si", 0.3333, 0.3333, 0.1108], ["Si", 0.5, 0.6667, 0.1108], ["Si", 0.5, 0.1667, 0.1108], ["Si", 0.6667, 0.5, 0.1108], ["Si", 0.8333, 0.8333, 0.1108], ["Si", 0.6667, 1.0, 0.1108], ["Si", 0.8333, 0.3333, 0.1108], ["Si", 0.0, 0.6667, 0.1108], ["Si", 0.0, 0.1667, 0.1108], ["C", 0.1667, 0.6667, 0.1247], ["C", 0.3333, 0.0, 0.1247], ["C", 0.1667, 0.1667, 0.1247], ["C", 0.3333, 0.5, 0.1247], ["C", 0.5, 0.8333, 0.1247], ["C", 0.5, 0.3333, 0.1247], ["C", 0.6667, 0.6667, 0.1247], ["C", 0.8333, 0.0, 0.1247], ["C", 0.6667, 0.1667, 0.1247], ["C", 0.8333, 0.5, 0.1247], ["C", 0.0, 0.8333, 0.1247], ["C", 0.0, 0.3333, 0.1247], ["Si", 0.1667, 0.6667, 0.1662], ["Si", 0.3333, 0.0, 0.1662], ["Si", 0.1667, 0.1667, 0.1662], ["Si", 0.3333, 0.5, 0.1662], ["Si", 0.5, 0.8333, 0.1662], ["Si", 0.5, 0.3333, 0.1662], ["Si", 0.6667, 0.6667, 0.1662], ["Si", 0.8333, 0.0, 0.1662], ["Si", 0.6667, 0.1667, 0.1662], ["Si", 0.8333, 0.5, 0.1662], ["Si", 0.0, 0.8333, 0.1662], ["Si", 0.0, 0.3333, 0.1662], ["C", 1.0, 0.5, 0.1799], ["C", 0.1667, 0.8333, 0.1799], ["C", 0.0, 0.0, 0.1799], ["C", 0.1667, 0.3333, 0.1799], ["C", 0.3333, 0.6667, 0.1799], ["C", 0.3333, 0.1667, 0.1799], ["C", 0.5, 0.5, 0.1799], ["C", 0.6667, 0.8333, 0.1799], ["C", 0.5, 1.0, 0.1799], ["C", 0.6667, 0.3333, 0.1799], ["C", 0.8333, 0.6667, 0.1799], ["C", 0.8333, 0.1667, 0.1799], ["Si", 1.0, 0.5, 0.2216], ["Si", 0.1667, 0.8333, 0.2216], ["Si", 0.0, 0.0, 0.2216], ["Si", 0.1667, 0.3333, 0.2216], ["Si", 0.3333, 0.6667, 0.2216], ["Si", 0.3333, 0.1667, 0.2216], ["Si", 0.5, 0.5, 0.2216], ["Si", 0.6667, 0.8333, 0.2216], ["Si", 0.5, 1.0, 0.2216], ["Si", 0.6667, 0.3333, 0.2216], ["Si", 0.8333, 0.6667, 0.2216], ["Si", 0.8333, 0.1667, 0.2216], ["C", 0.1667, 0.6667, 0.2355], ["C", 0.3333, 0.0, 0.2355], ["C", 0.1667, 0.1667, 0.2355], ["C", 0.3333, 0.5, 0.2355], ["C", 0.5, 0.8333, 0.2355], ["C", 0.5, 0.3333, 0.2355], ["C", 0.6667, 0.6667, 0.2355], ["C", 0.8333, 0.0, 0.2355], ["C", 0.6667, 0.1667, 0.2355], ["C", 0.8333, 0.5, 0.2355], ["C", 0.0, 0.8333, 0.2355], ["C", 0.0, 0.3333, 0.2355], ["H", 0.1667, 0.6667, 0.259], ["H", 0.3333, 0.0, 0.259], ["H", 0.1667, 0.1667, 0.259], ["H", 0.3333, 0.5, 0.259], ["H", 0.5, 0.8333, 0.259], ["H", 0.5, 0.3333, 0.259], ["H", 0.6667, 0.6667, 0.259], ["H", 0.8333, 0.0, 0.259], ["H", 0.6667, 0.1667, 0.259], ["H", 0.8333, 0.5, 0.259], ["H", 0.0, 0.8333, 0.259], ["H", 0.0, 0.3333, 0.259], ["Sc", 0.1418, 0.2746, 0.8826], ["Si", 0.9776, 0.0432, 0.7088], ["O", 0.6622, 0.8219, 0.9646], ["Si", 0.1251, 0.6953, 0.6602], ["O", 0.402, 0.5135, 0.7584], ["O", 0.6088, 0.1894, 0.9192], ["O", 0.6094, 0.8037, 0.7934], ["O", 0.634, 0.9725, 0.916], ["Si", 0.0237, 0.1594, 0.6494], ["Si", 0.0457, 0.5527, 0.7623], ["O", 0.3437, 0.9924, 0.6869], ["O", 0.164, 0.4402, 0.7016], ["O", 0.9578, 0.6316, 0.7534], ["N", 0.5486, 0.5653, 0.842], ["O", 0.4284, 0.0274, 0.8464], ["O", 0.5996, 0.2078, 0.7012], ["Sc", 0.8248, 0.3927, 0.8193], ["O", 0.4909, 0.9921, 0.6398], ["O", 0.8235, 0.2024, 0.8083], ["O", 0.4273, 0.5902, 0.9176], ["Sc", 0.1336, 0.13, 0.815], ["O", 0.356, 0.2976, 0.7922], ["O", 0.99, 0.1565, 0.847], ["Si", 0.6488, 0.3506, 0.9306], ["Si", 0.9424, 0.5914, 0.942], ["O", 0.1309, 0.6029, 0.8534], ["O", 0.2929, 0.2971, 0.9188], ["O", 0.5664, 0.4267, 0.9166], ["O", 0.8411, 0.2987, 0.8583], ["N", 0.0558, 0.6856, 0.9141], ["Si", 0.366, 0.4607, 0.8424], ["O", 0.0434, 0.9561, 0.7245], ["Si", 0.8375, 0.1556, 0.8427], ["O", 0.3294, 0.1709, 0.639], ["Si", 0.2899, 0.4081, 0.7833], ["Sc", 0.4409, 0.2111, 0.6758], ["O", 0.7399, 0.7456, 0.7502], ["N", 0.2969, 0.5249, 0.8126], ["O", 0.1987, 0.99, 0.8147], ["O", 0.1552, 0.316, 0.6375], ["O", 0.1217, 0.2752, 0.7825], ["Sc", 0.9187, 0.7394, 0.7241], ["O", 0.2741, 0.281, 0.8446], ["O", 0.187, 0.9984, 0.9189], ["O", 0.7196, 0.0802, 0.745], ["O", 0.8152, 0.9262, 0.6978], ["Si", 0.4148, 0.9086, 0.6717], ["O", 0.5171, 0.9968, 0.9639], ["Sc", 0.7069, 0.1636, 0.6716], ["O", 0.541, 0.3069, 0.7515], ["Si", 0.341, 0.9705, 0.8159], ["O", 0.8596, 0.6528, 0.9625], ["O", 0.0211, 0.672, 0.6875], ["O", 0.8156, 0.6474, 0.6408], ["O", 0.0347, 0.0225, 0.9634], ["Si", 0.5003, 0.2787, 0.7863], ["O", 0.3321, 0.6757, 0.9651], ["O", 0.7808, 0.7048, 0.8086], ["Sc", 0.5017, 0.7812, 0.9401], ["Si", 0.687, 0.5497, 0.8277], ["Si", 0.4338, 0.449, 0.9298], ["O", 0.9963, 0.5011, 0.9636], ["O", 0.8954, 0.9764, 0.787], ["Si", 0.1975, 0.6224, 0.8203], ["O", 0.3093, 0.1685, 0.9633], ["O", 0.2097, 0.6203, 0.7543], ["O", 0.9825, 0.1811, 0.7273], ["N", 0.8101, 0.1753, 0.9603], ["N", 0.311, 0.7957, 0.8081], ["O", 0.0048, 0.0132, 0.635], ["O", 0.0709, 0.1498, 0.6818], ["O", 0.5256, 0.6523, 0.7015], ["O", 0.6829, 0.8459, 0.6383], ["O", 0.2903, 0.4823, 0.8709], ["Sc", 0.8218, 0.4919, 0.6721], ["O", 0.8194, 0.4554, 0.9204], ["Sc", 0.5447, 0.0961, 0.74], ["O", 0.1612, 0.334, 0.9657], ["O", 0.4522, 0.1013, 0.7892], ["Sc", 0.3988, 0.7286, 0.773], ["Sc", 0.347, 0.4846, 0.68], ["O", 0.0662, 0.4181, 0.901], ["Si", 0.0073, 0.343, 0.7149], ["N", 0.4873, 0.5324, 0.6435], ["Sc", 0.6274, 0.8637, 0.7216], ["Sc", 0.5501, 0.4934, 0.729], ["Si", 0.6549, 0.0894, 0.9412], ["Sc", 0.5059, 0.9757, 0.8807], ["O", 0.0273, 0.5398, 0.6407], ["N", 0.6738, 0.3157, 0.6456], ["O", 0.8862, 0.3282, 0.691], ["Si", 0.1687, 0.1228, 0.9388], ["O", 0.6518, 0.3413, 0.9656], ["O", 0.6974, 0.0015, 0.8517], ["O", 0.815, 0.5413, 0.8482], ["O", 0.2942, 0.7332, 0.6663], ["O", 0.9646, 0.3862, 0.7476], ["Si", 0.1923, 0.8513, 0.9267], ["Sc", 0.2641, 0.6268, 0.8931], ["Sc", 0.0064, 0.3008, 0.9395], ["O", 0.4407, 0.7732, 0.8678], ["O", 0.7386, 0.5798, 0.7004], ["Sc", 0.6693, 0.6935, 0.6653], ["O", 0.8715, 0.1627, 0.6398], ["N", 0.6412, 0.396, 0.8072], ["Si", 0.7619, 0.8076, 0.7843], ["O", 0.177, 0.8328, 0.9627], ["O", 0.4779, 0.4844, 0.9642], ["O", 0.5667, 0.9417, 0.6867], ["O", 0.4652, 0.8755, 0.7424], ["O", 0.044, 0.1503, 0.9179], ["Sc", 0.9467, 0.5109, 0.8807], ["O", 0.3362, 0.8505, 0.9123], ["Sc", 0.5776, 0.7837, 0.8387], ["O", 0.0374, 0.5317, 0.7997], ["O", 0.4131, 0.3583, 0.6992], ["O", 0.1511, 0.8246, 0.6378], ["Sc", 0.8953, 0.1566, 0.7704]]}, "definitions": "The barrier for holes is the channel's valence edge less the insulator's, and that for electrons is the insulator's conduction edge less the channel's. By our own rule, the glass's valence edge passes over one filled level for every 20 anions, which in oxides usually puts it 0.2 to 0.7 eV under the highest, and with nitrogen can put it further. Its conduction edge passes over up to as many empty levels that are spread over fewer than ten atoms.", "run_times": ["r²SCAN and HSE06 on the channel's crystal (8 atoms): 8 s on 16 vCPUs (Intel Xeon).", "melt, quench and vibrations of the glass with PET-MAD, 6 runs (112 atoms): 2,454 to 2,756 s each on 4 vCPUs (AMD EPYC).", "r²SCAN relaxation of the glass in the DFT code, 6 runs (112 atoms): 258 to 457 s each on 16 vCPUs (Intel Xeon).", "levels of the glass in the DFT code, once with HSE06 and twice with dielectric-dependent PBE0, 6 runs (112 atoms): 338 to 766 s each on 16 vCPUs (Intel Xeon).", "melt and quench of the insulator on the channel with PET-MAD, 10 runs (286 atoms): 580 to 1,514 s each on 16 vCPUs (AMD EPYC, Intel Xeon).", "r²SCAN relaxation of the stack in the DFT code, 10 runs (382 atoms): 245 to 644 s each on 16 vCPUs (Intel Xeon)."]}